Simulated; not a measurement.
{"film": "amorphous In–Ga–Zn oxide (In:Ga:Zn = 2:1:3)", "defect": "one added H", "series": "Added H atoms in amorphous In–Ga–Zn oxide (In:Ga:Zn = 2:1:3), from site to site", "method": "Plane-wave PAW DFT in our DFT code, at the one k-point (¼, ¼, ¼) and at the film's own fixed lattice. r²SCAN found the structures, with the middle of a smooth cutoff at 330 eV in the searches and then at 540 eV. HSE06, DD-PBE0 and HISS are single points at those structures, at 510 eV. DD-PBE0 has 1/ε∞ = 0.26 of exact exchange, by the film's calculated ε∞, and HISS is a double range-separated hybrid. An even number of electrons was relaxed without spin, and then tested for a lower magnetic state in r²SCAN, but in the hybrids only at saddles with a narrow gap. \"HSE06, relaxed\" is no single point, but has each structure converged again in HSE06. At each charge DFT relaxed starting structures about the site, and for a full shell that stayed there a learned potential proposed more. The lowest form at the site was taken, which needn't be the lowest in the cell. Where hops were searched, it then settled, step by step, into any lower minimum that it reaches with its electrons kept, either over less than 0.2 eV or, if that minimum is no hop away, by a way no higher than its lowest hop. Values are for the settled form unless they say otherwise. H was searched throughout one sphere, of radius 3.5 Å about an O, so its forms lie at different places. At +1 it's a hydroxyl. At −1 it was searched as H⁻ on metal, and separately as a hydroxyl beside two electrons that metals trap within 4.2 Å of the H, and a level takes the lower of those in each method unless it says otherwise. That second search mostly began by drawing two metals together as the O between them made way. It had no learned potential, hops or settling, so how fast its form arises is unknown, and charge 0 wasn't started from it. A hop moves an O or H by over 1.5 Å to another site, or changes what an H is bonded to. It keeps any trapped electrons at every minimum and saddle on its way, and in r²SCAN has a barrier back of at least 0.15 eV. Its barrier is r²SCAN's highest saddle over the start, with no zero-point energy or correction for images. Where it has several, those within 0.1 eV of that one were tested too, and some lower ones, as where its prefactor is large. Its rate adds the waiting time over any of them that lengthens the wait by a quarter or more in some method. An untested one may still be the slowest. A rate is along that one way, and counts no time in any minimum but the start. A hop's end may fall further. A single hop may be undone, so these aren't the activation energies of diffusion. Climbing-image nudged elastic bands (NEBs) ran towards the likeliest neighbouring minima. A saddle was sought at each hump, and any that converged was relaxed down both sides, until saddles, or NEBs with no hump, joined the two ends, or a few rounds had run. The lowest hops found are given, with each sort of end in turn. Rates are from harmonic transition-state theory with quantum modes and no thermal expansion, times Skodje and Truhlar's tunnelling factor for a parabolic barrier. A prefactor is one saddle's rate divided by exp(−barrier/kT), so it includes the zero-point energy, which the barrier leaves out. Every method's rate has r²SCAN's prefactor, in which any other mode within 15 cm⁻¹ of zero counts as 15. The modes are the whole cell's, at the lower cutoff. Structures and charges are r²SCAN's. In, Ga and Zn count as bonded to O within 2.65, 2.35 and 2.5 Å, and to H within 2.45, 2.2 and 2.25. A bond to O is broken or made if it passes that by 0.15 Å on both sides. Coordinates are in Å from the O, the vacant site, the H or the middle of two H.", "film's_making": "The film is modelled by 7 cubic, periodic and stoichiometric cells of 162 atoms, with no surface and no hydrogen of their own. A learned potential cooled each from a melt, at 10 K/ps from 1,900 to 700 K, at no pressure. 3 more of this film's cells were dropped for beginning to crystallise. r²SCAN relaxed the cells to zero pressure, though a cube keeps a shear stress of about 1 GPa, and aged them: it put a vacancy (neutral, and +2) or a proton at each O, or a hydride beside each metal atom, relaxed, undid that and relaxed again, and kept any form that was over 0.04 eV lower with no O–O or metal–metal bond. A wider search can still find lower ones. A sputtered or ALD film isn't made so, and its structure may differ.", "known_errors": "At 34 sites r²SCAN's search was repeated with twice the effort and another seed. Of their 50 lowest barriers, 37 stayed within 0.05 eV. The rest moved by a median of 24%, and three several-fold, mostly as the defect began in another form. At the full cutoff and with opposite finite differences, 12 hops' r²SCAN prefactors moved by 0.08 of a decade (root mean square; 20%), but the harmonic approximation itself wasn't tested. Converged again in cells eight times as large, in r²SCAN at the lower cutoff, 61 barriers moved by 0.10 eV (root mean square; 12% of their mean), and most where the defect rearranges the film widely. Nine more had saddles whose filled level lay over r²SCAN's conduction edge or within 0.3 eV of it, and at least four of those ionised. Even with their electrons kept at the defect, the nine fell by 25% on average (17% in HSE06 at those structures), and two by over 75%. At the same structures, 31 r²SCAN barriers differed in VASP by 0.05 eV (root mean square; 6%). Against the RPA at the same structures, 36 barriers of defects with H were on average 12% lower in r²SCAN, and 7 to 8% in HSE06 and DD-PBE0, while HISS's scattered by 12%. For 24 of bare vacancies, the root mean square difference was 5% in HSE06 and DD-PBE0, 10% in r²SCAN and 14% in HISS. ", "lab_check": "We found no measurement of single hops in a film, or of H⁻'s, so only H⁺'s long-range diffusion was tested. For H⁺ in crystalline In₂O₃, HSE06's diffusivity at 450 °C was 6 times the measured one, within our bar of 30 times, but its activation energy was 44% (0.21 eV) too high, which misses our bar of 25%. In amorphous InGaZnO₄, HSE06's diffusivity (a geometric mean of eight cells) was off from four measured ones by a factor of 12 (from the logarithms' root mean square), within the bar of 30, being about 12 times too low at 100 °C and 19 times too high at 400. Its activation energy was 54% (0.44 eV) over the slope through those four, which misses the bar of 25%, and the other methods' were 46 to 68% over. The search was widened after the first comparison, in which HSE06 had a factor of 14 and 61%. The four are from one study, by way of a later paper's figure, of films rich in H whose ratio we took to be 1:1:1, and don't lie on one line: deuterium's slope up to 200 °C is 0.89 eV, and H's from 300 °C is 1.29. In crystalline ZnO, where we set no bar as measured slopes disagree, HSE06's diffusivity at 300 °C was about 85 times two measured ones, which traps may lower. Models of films' anneals and transistors' drift that were built on like calculations have missed their tests against measurements.", "cell": {"atoms": "In24 Ga12 Zn36 O90", "side_Å": 12.71, "film's_density_g/cm³": 6.06}, "site": "cell 5, site 88, an O that was chosen at random, apart from its cell's others", "charges": [{"charge": "+1", "start": {"hydrogen_is": "a hydroxyl", "hydrogen": [{"nearest_O_Å": 0.981, "next_O_Å": 2.13, "between_those_O_Å": 3.11, "nearest_O's_metals": "Zn at 2.06 Å (4 O), In at 2.28 Å (5 O), In at 2.38 Å (5 O)", "Bader_charge_e": 0.6}]}, "search": "29 relaxations at neighbouring places, 44 NEBs and 55 saddles", "hops": [{"hop": "the proton moves to another O", "saddles_on_the_way": 2, "H_moves_Å": [1.19], "film's_change": {"furthest_move": "Zn by 1.03 Å", "move_over_0.5_Å": "1 Zn and 1 O", "bonds_broken": "1 Zn–O", "bonds_made": "1 In–O and 1 Zn–O"}, "saddle": {"its_unstable_mode_moves_most": "H", "hydrogen": [{"nearest_O_Å": 1.208, "next_O_Å": 1.32, "between_those_O_Å": 2.53, "nearest_O's_metals": "Ga at 1.93 Å (4 O), Zn at 2.20 Å (4 O), In at 2.38 Å (5 O)", "Bader_charge_e": 0.61}], "atoms_within_3.5_Å_of_the_moving_H_xyz": "H 0.00 0.00 0.00; O -0.74 0.90 -0.34; O 0.86 -0.91 0.43; Zn -0.32 2.19 1.39; Zn 2.40 -0.81 -0.84; Ga -2.63 0.59 -0.47; In -0.30 -2.66 1.11; In 1.32 -0.45 2.63; O 1.16 1.55 2.36; O -0.65 -1.21 2.74; In -0.30 2.00 -2.40; O -1.02 -2.92 -0.79; Zn 0.33 -2.49 -2.03; O 3.10 0.96 -0.78", "imaginary_wavenumber_cm⁻¹": 1105}, "end": {"hydrogen_is": "a hydroxyl", "hydrogen": [{"nearest_O_Å": 0.972, "next_O_Å": 2.77, "between_those_O_Å": 3.7, "nearest_O's_metals": "Ga at 1.94 Å (4 O), In at 2.36 Å (5 O), Zn at 2.44 Å (5 O)", "Bader_charge_e": 0.59}]}, "end_over_the_start_eV": {"r²SCAN": 0.15, "HSE06": 0.2, "DD-PBE0": 0.2, "HISS": 0.26, "HSE06, relaxed": 0.19}, "barrier_eV": {"r²SCAN": 0.59, "HSE06": 0.65, "DD-PBE0": 0.67, "HISS": 0.84, "HSE06, relaxed": 0.65}, "barrier's_range_across_methods": {"eV": 0.25, "percent_of_their_mean": 37}, "zero-point_change_eV": -0.17, "rates": {"100 °C": {"prefactor_THz": 4500.0, "log10_of_the_rate_per_second": {"r²SCAN": 7.7, "HSE06": 6.9, "DD-PBE0": 6.6, "HISS": 4.3, "HSE06, relaxed": 6.8}, "range_in_decades": 3.4, "H's_rate_over_D's": 6.2}, "250 °C": {"prefactor_THz": 850.0, "log10_of_the_rate_per_second": {"r²SCAN": 9.2, "HSE06": 8.7, "DD-PBE0": 8.5, "HISS": 6.8, "HSE06, relaxed": 8.6}, "range_in_decades": 2.4, "H's_rate_over_D's": 3.4}, "400 °C": {"prefactor_THz": 380.0, "log10_of_the_rate_per_second": {"r²SCAN": 10.2, "HSE06": 9.7, "DD-PBE0": 9.6, "HISS": 8.3, "HSE06, relaxed": 9.7}, "range_in_decades": 1.9, "H's_rate_over_D's": 2.6}}}, {"hop": "the proton moves to another O", "saddles_on_the_way": 2, "H_moves_Å": [2.21], "film's_change": {"furthest_move": "Zn by 1.01 Å", "move_over_0.5_Å": "1 Zn and 2 O", "bonds_broken": "1 Zn–O", "bonds_made": "1 In–O and 1 Zn–O"}, "saddle": {"its_unstable_mode_moves_most": "H", "hydrogen": [{"nearest_O_Å": 1.249, "next_O_Å": 1.27, "between_those_O_Å": 2.45, "nearest_O's_metals": "Zn at 1.97 Å (4 O), Zn at 2.06 Å (4 O), In at 2.12 Å (5 O)", "Bader_charge_e": 0.6}], "atoms_within_3.5_Å_of_the_moving_H_xyz": "H 0.00 0.00 0.00; O 0.00 0.98 0.78; O 0.07 -1.24 -0.25; In 0.14 -0.76 1.97; Zn 1.29 -1.05 -1.80; Zn -1.62 1.96 0.22; O 1.95 0.74 -1.82; O -2.16 1.01 -1.44; O -1.86 -1.37 1.82; Zn 1.14 2.69 1.00; In -1.46 -2.79 0.21; O 2.08 -1.60 1.88", "imaginary_wavenumber_cm⁻¹": 1298}, "end": {"hydrogen_is": "a hydroxyl", "hydrogen": [{"nearest_O_Å": 1.0, "next_O_Å": 1.75, "between_those_O_Å": 2.74, "nearest_O's_metals": "Zn at 2.05 Å (4 O), Zn at 2.09 Å (4 O), In at 2.14 Å (5 O)", "Bader_charge_e": 0.62}]}, "end_over_the_start_eV": {"r²SCAN": -0.15, "HSE06": -0.11, "DD-PBE0": -0.11, "HISS": -0.03, "HSE06, relaxed": -0.13}, "barrier_eV": {"r²SCAN": 0.91, "HSE06": 0.97, "DD-PBE0": 0.99, "HISS": 1.12, "HSE06, relaxed": 0.97}, "barrier's_range_across_methods": {"eV": 0.21, "percent_of_their_mean": 21}, "zero-point_change_eV": -0.14, "rates": {"100 °C": {"prefactor_THz": 4800.0, "log10_of_the_rate_per_second": {"r²SCAN": 3.4, "HSE06": 2.5, "DD-PBE0": 2.3, "HISS": 0.5, "HSE06, relaxed": 2.6}, "range_in_decades": 2.9, "H's_rate_over_D's": 8.2}, "250 °C": {"prefactor_THz": 730.0, "log10_of_the_rate_per_second": {"r²SCAN": 6.1, "HSE06": 5.5, "DD-PBE0": 5.3, "HISS": 4.0, "HSE06, relaxed": 5.5}, "range_in_decades": 2.0, "H's_rate_over_D's": 3.6}, "400 °C": {"prefactor_THz": 320.0, "log10_of_the_rate_per_second": {"r²SCAN": 7.7, "HSE06": 7.2, "DD-PBE0": 7.1, "HISS": 6.1, "HSE06, relaxed": 7.3}, "range_in_decades": 1.6, "H's_rate_over_D's": 2.6}}}, {"hop": "the proton moves to another O", "saddles_on_the_way": 2, "H_moves_Å": [1.51], "film's_change": {"furthest_move": "Zn by 1.11 Å", "move_over_0.5_Å": "1 Zn and 2 O", "bonds_broken": "1 Zn–O", "bonds_made": "1 In–O and 1 Zn–O"}, "saddle": {"its_unstable_mode_moves_most": "H", "hydrogen": [{"nearest_O_Å": 1.246, "next_O_Å": 1.25, "between_those_O_Å": 2.33, "nearest_O's_metals": "Zn at 1.98 Å (4 O), In at 2.21 Å (5 O), In at 2.28 Å (5 O)", "Bader_charge_e": 0.59}], "atoms_within_3.5_Å_of_the_moving_H_xyz": "H 0.00 0.00 0.00; O 1.06 -0.49 -0.42; O -0.73 -0.09 1.00; In 1.33 0.35 1.68; In -0.29 -2.17 0.07; O -1.02 2.01 -1.50; O 1.08 2.29 1.23; Zn -0.42 2.91 0.20; Zn 2.32 -0.04 -1.88; O -1.09 -2.15 -1.81; In -2.53 0.69 1.91; Zn 0.24 -1.68 -3.06", "imaginary_wavenumber_cm⁻¹": 1381}, "end": {"hydrogen_is": "a hydroxyl", "hydrogen": [{"nearest_O_Å": 0.979, "next_O_Å": 2.12, "between_those_O_Å": 3.07, "nearest_O's_metals": "In at 2.21 Å (5 O), In at 2.32 Å (5 O), In at 2.35 Å (5 O)", "Bader_charge_e": 0.58}]}, "end_over_the_start_eV": {"r²SCAN": 0.03, "HSE06": 0.04, "DD-PBE0": 0.04, "HISS": 0.06, "HSE06, relaxed": 0.04}, "barrier_eV": {"r²SCAN": 1.12, "HSE06": 1.1, "DD-PBE0": 1.12, "HISS": 1.19, "HSE06, relaxed": 1.11}, "barrier's_range_across_methods": {"eV": 0.09, "percent_of_their_mean": 8}, "zero-point_change_eV": -0.13, "rates": {"100 °C": {"prefactor_THz": 1900.0, "log10_of_the_rate_per_second": {"r²SCAN": 0.2, "HSE06": 0.4, "DD-PBE0": 0.2, "HISS": -0.8, "HSE06, relaxed": 0.3}, "range_in_decades": 1.2, "H's_rate_over_D's": 9.6}, "250 °C": {"prefactor_THz": 270.0, "log10_of_the_rate_per_second": {"r²SCAN": 3.7, "HSE06": 3.8, "DD-PBE0": 3.7, "HISS": 3.0, "HSE06, relaxed": 3.8}, "range_in_decades": 0.8, "H's_rate_over_D's": 3.7}, "400 °C": {"prefactor_THz": 120.0, "log10_of_the_rate_per_second": {"r²SCAN": 5.7, "HSE06": 5.8, "DD-PBE0": 5.7, "HISS": 5.2, "HSE06, relaxed": 5.8}, "range_in_decades": 0.7, "H's_rate_over_D's": 2.7}}}]}, {"charge": "−1", "start": {"hydrogen_is": "H on metal", "hydrogen": [{"nearest_O_Å": 2.614, "its_metals": "Zn at 1.66 Å (3 O), Zn at 1.78 Å (4 O), Zn at 1.86 Å (4 O)", "Bader_charge_e": -0.44}]}, "search": "76 relaxations at neighbouring places, 23 NEBs and 29 saddles", "ionising": "It can give electrons to the conduction band, as it becomes a hydroxyl. In r²SCAN the lowest such way found has its top 0.92 eV over the start. That is only an upper bound, and has no rate, since the band lies well over its true edge at this k-point. That way is lower than any hop that was found at this charge, so in r²SCAN it would probably ionise first.", "hops": [{"hop": "H moves among the metals", "saddles_on_the_way": 3, "at_the_highest": "a rearrangement on the way", "H_moves_Å": [1.74], "film's_change": {"furthest_move": "Zn by 1.64 Å", "move_over_0.5_Å": "5 Zn and 5 O", "bonds_broken": "3 In–O and 6 Zn–O", "bonds_made": "1 In–O, 1 Ga–O and 9 Zn–O"}, "saddle": {"its_unstable_mode_moves_most": "H", "hydrogen": [{"nearest_O_Å": 2.515, "its_metals": "Zn at 1.95 Å (4 O), Zn at 2.12 Å (4 O), In at 2.18 Å (5 O)", "Bader_charge_e": -0.44}], "atoms_within_3.5_Å_of_the_moving_H_xyz": "H 0.00 0.00 0.00; Zn 0.67 -0.46 -1.77; Zn 1.72 -0.84 0.89; In -0.92 1.91 -0.48; Zn -0.53 -2.21 -0.05; O -1.21 -1.44 -1.67; O 1.19 1.48 -1.68; O -1.64 1.29 1.48; O 2.03 -1.61 -0.91; O 2.39 0.97 1.06; O 0.81 -1.55 2.52; Ga 2.17 2.18 -0.25; O -2.77 1.14 -1.26; O -1.79 -2.67 1.24", "imaginary_wavenumber_cm⁻¹": 325}, "end": {"hydrogen_is": "H on metal", "hydrogen": [{"nearest_O_Å": 2.42, "its_metals": "In at 1.77 Å (4 O), Zn at 1.94 Å (4 O)", "Bader_charge_e": -0.39}]}, "end_over_the_start_eV": {"r²SCAN": 0.46, "HSE06": 0.43, "DD-PBE0": 0.43, "HISS": 0.47, "HSE06, relaxed": 0.43}, "barrier_eV": {"r²SCAN": 0.94, "HSE06": 0.99, "DD-PBE0": 1.0, "HISS": 1.19, "HSE06, relaxed": 0.99}, "barrier's_range_across_methods": {"eV": 0.25, "percent_of_their_mean": 24}, "zero-point_change_eV": -0.13, "rates": {"100 °C": {"prefactor_THz": 610.0, "log10_of_the_rate_per_second": {"r²SCAN": 2.1, "HSE06": 1.4, "DD-PBE0": 1.3, "HISS": -1.3, "HSE06, relaxed": 1.4}, "range_in_decades": 3.3, "H's_rate_over_D's": 1.9}, "250 °C": {"prefactor_THz": 300.0, "log10_of_the_rate_per_second": {"r²SCAN": 5.4, "HSE06": 4.9, "DD-PBE0": 4.8, "HISS": 3.0, "HSE06, relaxed": 4.9}, "range_in_decades": 2.4, "H's_rate_over_D's": 1.6}, "400 °C": {"prefactor_THz": 220.0, "log10_of_the_rate_per_second": {"r²SCAN": 7.3, "HSE06": 6.9, "DD-PBE0": 6.8, "HISS": 5.4, "HSE06, relaxed": 6.9}, "range_in_decades": 1.8, "H's_rate_over_D's": 1.4}}}, {"hop": "H moves among the metals", "saddles_on_the_way": 2, "H_moves_Å": [3.89], "film's_change": {"furthest_move": "Zn by 1.66 Å", "move_over_0.5_Å": "2 Zn and 6 O", "bonds_broken": "2 In–O and 6 Zn–O", "bonds_made": "1 In–O and 7 Zn–O"}, "saddle": {"its_unstable_mode_moves_most": "H", "hydrogen": [{"nearest_O_Å": 2.217, "its_metals": "Zn at 1.64 Å (3 O), Zn at 1.77 Å (3 O), In at 2.11 Å (5 O)", "Bader_charge_e": -0.45}], "atoms_within_3.5_Å_of_the_moving_H_xyz": "H 0.00 0.00 0.00; Zn 0.82 -1.38 -0.34; Zn -0.93 0.47 -1.43; In -1.25 0.42 1.64; O 0.45 1.73 1.32; O 0.18 -1.09 -2.12; O -2.30 0.69 -0.12; O 0.53 -0.85 2.34; Zn 1.39 2.14 -0.36; O 2.67 -1.04 0.19; In 2.20 0.36 1.92; O 1.59 1.41 -2.15; O -1.64 -2.88 -0.29; O 1.01 -3.21 0.49; Zn -1.30 -2.33 -2.18", "imaginary_wavenumber_cm⁻¹": 93}, "end": {"hydrogen_is": "H on metal", "hydrogen": [{"nearest_O_Å": 2.489, "its_metals": "Zn at 1.61 Å (3 O), In at 1.86 Å (4 O)", "Bader_charge_e": -0.41}]}, "end_over_the_start_eV": {"r²SCAN": 0.78, "HSE06": 0.71, "DD-PBE0": 0.71, "HISS": 0.71, "HSE06, relaxed": 0.7}, "barrier_eV": {"r²SCAN": 1.2, "HSE06": 1.25, "DD-PBE0": 1.26, "HISS": 1.41, "HSE06, relaxed": 1.25}, "barrier's_range_across_methods": {"eV": 0.21, "percent_of_their_mean": 16}, "zero-point_change_eV": -0.04, "rates": {"100 °C": {"prefactor_THz": 23.0, "log10_of_the_rate_per_second": {"r²SCAN": -2.8, "HSE06": -3.5, "DD-PBE0": -3.6, "HISS": -5.6, "HSE06, relaxed": -3.5}, "range_in_decades": 2.8, "H's_rate_over_D's": 1.0}, "250 °C": {"prefactor_THz": 21.0, "log10_of_the_rate_per_second": {"r²SCAN": 1.8, "HSE06": 1.3, "DD-PBE0": 1.2, "HISS": -0.2, "HSE06, relaxed": 1.3}, "range_in_decades": 2.0, "H's_rate_over_D's": 1.0}, "400 °C": {"prefactor_THz": 21.0, "log10_of_the_rate_per_second": {"r²SCAN": 4.4, "HSE06": 4.0, "DD-PBE0": 3.9, "HISS": 2.8, "HSE06, relaxed": 3.9}, "range_in_decades": 1.6, "H's_rate_over_D's": 1.0}}}]}], "note_on_the_runs": "A run of rough relaxations has up to four, with the time of all and the steps of the longest.", "run_times": ["rough r²SCAN relaxations of a search, in our DFT code, 15 runs (163 atoms): 91 to 493 s each on 8 vCPUs (AMD EPYC).", "rough r²SCAN bands, with their saddles and descents, in our DFT code, 66 runs (163 atoms): 88 to 4,012 s each on 8 vCPUs (AMD EPYC, Intel Xeon).", "rough r²SCAN relaxations of a search, in our DFT code, 15 runs (163 atoms): 229 to 935 s each on 4 vCPUs (AMD EPYC, Intel Xeon).", "r²SCAN saddle search and single point, in our DFT code, 6 runs (163 atoms): 227 to 414 s each on 8 vCPUs (Intel Xeon).", "single points in HSE06, DD-PBE0, HISS, with the search for lower states, in our DFT code, 8 runs (163 atoms): 41 to 67 s each on one H100.", "HSE06 saddle search and single point, in our DFT code, 3 runs (163 atoms): 32 to 46 s each on one H100.", "r²SCAN relaxation and single point, in our DFT code, 5 runs (163 atoms): 323 to 474 s each on 8 vCPUs (Intel Xeon).", "single points in HSE06, DD-PBE0, HISS, with the search for lower states, in our DFT code, 2 runs (163 atoms): 1,991 to 2,060 s each on 16 vCPUs (Intel Xeon).", "HSE06 relaxation and single point, in our DFT code, 2 runs (163 atoms): 722 to 792 s each on 16 vCPUs (Intel Xeon).", "the whole cell's rough r²SCAN force constants, by finite differences, in our DFT code, 7 runs (163 atoms): 190 to 234 s each on one H100.", "HSE06 saddle search and single point, in our DFT code, 2 runs (163 atoms): 1,222 to 2,262 s each on 16 vCPUs (Intel Xeon).", "HSE06 relaxation and single point, in our DFT code, 3 runs (163 atoms): 23 s each on one H100.", "rough r²SCAN bands, with their saddles and descents, in our DFT code (163 atoms): 1,037 s on 4 vCPUs (AMD EPYC)."]}